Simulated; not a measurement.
{"formula": "Mg(OH)2", "space_group": "P-3m1", "property": "spin–orbit splittings at the band edges", "method": {"name": "r²SCAN with spin–orbit coupling", "program": "dft", "known_error": "In our tests on 11 semiconductors with no atom heavier than tellurium, r²SCAN's split-off energies were typically 5% under the measured ones (in Carrier and Wei, arXiv:cond-mat/0403409), while its gaps are usually too narrow, and its spin splittings have had only one test against measurement (Sakano et al., arXiv:1205.3005)."}, "notes": ["The bands, and so the gap, were made self-consistent with spin–orbit coupling, with no atom moved.", "The crystal has an inversion, which with time reversal keeps every level twofold, so no band's spins are split.", "The remaining notes are on the crystal's structure and ground state.", "The gap in r²SCAN+rVV10 is typically 20 to 30% too narrow, by our tests."], "caution": "The crystal's structure or ground state is in some doubt; see the notes after the results.", "values": {"r²SCAN_gap_without_the_coupling_eV": 5.32, "r²SCAN_gap_with_the_coupling_eV": 5.31, "valence_top_at": "Γ", "conduction_bottom_at": "Γ", "valence_spin_splitting_meV": 0, "valence_spin_splitting_coefficient_α_eV_Å": 0, "conduction_spin_splitting_meV": 0, "conduction_spin_splitting_coefficient_α_eV_Å": 0}, "structure": {"cell": {"a": 3.134, "c": 4.612}, "sites": [["Mg", "1a", 0, 0, 0], ["O", "2d", "1/3", "2/3", 0.2249], ["H", "2d", "1/3", "2/3", 0.4333]], "relaxed_in": "r²SCAN+rVV10", "starting_structure": "a calculated one from the Materials Project"}, "ground_state": {"method": "r²SCAN+rVV10", "program": "dft", "energy_above_hull_meV_per_atom": 0, "magnetic_order": "none"}, "notes_on_the_results": {"notes": ["Without the coupling, neither edge is a threefold level that lies clear of the other bands, so no split-off energy is given.", "The remaining notes are on the crystal's structure and ground state.", "The crystal's relaxation began in space group C2 with 5 atoms in the primitive cell, and ended within 0.03 Å of the higher symmetry of space group P-3m1.", "Learned potentials relaxed some other structures of this formula and put them higher, and DFT didn't calculate them, so one may still be lower."]}, "run_times": {"this_property": ["r²SCAN single point, 2 runs (5 atoms): 3 s (288 k-points) and 10 s (1,176 k-points) on 4 vCPUs (Intel Xeon).", "r²SCAN single point with band energies, 2 runs (5 atoms, 288 k-points): 4 s (bands at 4 k-points) and 11 s (bands at 192 k-points) on 4 vCPUs (Intel Xeon).", "r²SCAN+SOC single point with band energies (5 atoms, 288 k-points, with a search for the band edges over many further k-points): 15 s on 4 vCPUs (Intel Xeon).", "Together these used 2.9 vCPU-minutes."]}}